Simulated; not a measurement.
{"formula": "GaAlSb2", "space_group": "R3m", "property": "a calculation that gave no result", "of": {"calculation": "a switching path"}, "method": {"name": "a switching path, for the crystal as relaxed in r²SCAN+rVV10", "program": "The DFT code for the ground state"}, "notes": ["The remaining notes are on the crystal's structure and ground state.", "Without spin–orbit coupling, a narrow gap in r²SCAN+rVV10 of a compound of Sb, Te, Hg or Tl can be too wide as well as too narrow.", "With spin–orbit coupling a gap in r²SCAN+rVV10 is usually too narrow, so it needn't be nearer the real one than the gap without."], "structure": {"cell": {"a": 4.338, "c": 21.234}, "sites": [["Ga", "3a", 0, 0, 0], ["Al", "3a", 0, 0, 0.4997], ["Sb", "3a", 0, 0, 0.1246], ["Sb", "3a", 0, 0, 0.6253]], "relaxed_in": "r²SCAN+rVV10", "starting_structure": "a calculated one from the Materials Project"}, "ground_state": {"method": "r²SCAN+rVV10", "program": "dft", "energy_above_hull_meV_per_atom": 3, "magnetic_order": "none"}, "notes_on_the_results": {"notes": ["The polarisation would be the change from a reference, a non-polar structure halfway to the reversed crystal, and each one that DFT was given couldn't be relaxed, or changed too far as it relaxed. The search found only far references, which take a large shear, or a shift of over 1.2 Å for some atom or 0.56 Å as a root mean square. A real crystal may well not switch by so long a route."]}, "run_times": {"this_calculation": ["r²SCAN+rVV10 relaxation (4 atoms, 160 k-points, 17 steps): 24 s on 4 vCPUs (AMD EPYC).", "r²SCAN+rVV10 relaxation, 2 runs (4 atoms): 6 s (405 k-points, 6 steps) and 21 s (2,268 k-points, 5 steps) on 16 vCPUs (AMD EPYC).", "Together these used 8.8 vCPU-minutes."]}}